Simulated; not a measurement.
{"formula": "YHg", "space_group": "Pm-3m", "property": "shifts of the vibrations at Γ with pressure", "method": {"name": "harmonic modes at Γ, from force constants by perturbation theory in r²SCAN, in cells with 2% less and more volume, with the shape and atoms relaxed", "program": "The DFT code, with our own scripts for the modes and their slopes", "known_error": "In our only test on a metal, Sb, the slope was nearly twice the measured one, while in 14 insulators without moments, half of 62 measured slopes, all under 10 cm⁻¹ per GPa, were met within 0.4."}, "notes": ["A Grüneisen parameter is −d ln ν/d ln V, and a slope is that times the frequency over the bulk modulus, both at zero pressure and 0 K.", "In our tests, two codes' Grüneisen parameters differed by up to 0.15 for lines above 170 cm⁻¹, and mostly by up to 0.4 for those from 90 to 150, and none under 90 was compared. For a line near 90 cm⁻¹ that pressure softens fast, they were −5.9 and −4.4.", "In our tests on 20 non-magnetic metals in r²SCAN, 1.5 times the k-points along each axis changed the highest line's Grüneisen parameter by 3% or less in 18, and by 10 and 14% in the other two.", "The k-points can move a metal's low modes far: in our tests a denser mesh raised one by half in one metal, and made a large imaginary one real in another.", "The values leave out spin–orbit coupling."], "caution": "Some of these results are doubtful; see the notes after them.", "structure": {"cell": {"a": 3.705}, "sites": [["Y", "1a", 0, 0, 0], ["Hg", "1b", 0.5, 0.5, 0.5]], "relaxed_in": "r²SCAN", "starting_structure": "a measured one from the Crystallography Open Database"}, "values": {"highest_mode_slope_cm-1_per_GPa": 3.7, "highest_mode_gruneisen_parameter": 2.8, "least_gruneisen_parameter_of_modes_from_50_cm-1": 2.8, "modes": [{"frequency_cm-1": 98, "symmetry": "T1u", "allowed_in": "infrared", "gruneisen_parameter": 2.8, "slope_cm-1_per_GPa": 3.7, "kinetic_energy_and_motion": "Y 69%, Hg 31%"}], "bulk_modulus_GPa": 73}, "ground_state": {"method": "r²SCAN", "program": "dft", "energy_above_hull_meV_per_atom": 0, "magnetic_order": "none"}, "notes_on_the_results": {"notes": ["If it's really a metal, free electrons largely hide the infrared lines.", "A separate calculation of its harmonic spectrum, by frozen waves, found no imaginary mode at its own wavevectors."]}, "run_times": {"this_property": ["r²SCAN relaxation in a fixed cell, 3 runs (2 atoms, 4,394 k-points, 1 step): 8 to 9 s each on 4 vCPUs (Intel Xeon), summing to 26 s.", "r²SCAN DFPT Γ-point phonons with their ground state, 3 runs (2 atoms, 4,000 k-points): 18 to 25 s each on 16 vCPUs (Intel Xeon), summing to 63 s.", "Together these used 19 vCPU-minutes."]}}